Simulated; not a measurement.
{"formula": "Pb2CdBr6", "space_group": "P-3", "property": "phonon spectrum", "method": {"name": "harmonic phonons by finite displacements in r²SCAN+rVV10", "program": "The DFT code for the forces and phonopy 4.13 for the interpolation, with our own scripts for the force constants and sums", "known_error": "In our tests of r²SCAN on insulators without moments, the highest optical frequency at Γ, without any longitudinal shift, was typically 1.3% from the measured one (91 crystals) and the entropy at 298 K 1.2% (62), with nine in ten within about 6 and 4%, but one soft polar mode was 30% too low."}, "notes": ["The force constants are from frozen waves at 4 distinct wavevectors, on a superlattice that is at least 11 Å across.", "The LO–TO splitting is from Born charges and ε∞ found by perturbation theory with r²SCAN.", "The optical frequencies at Γ are without the shift of the longitudinal modes.", "The sums over the modes are given whether or not the crystal survives to each temperature, and leave out anharmonicity and thermal expansion.", "An instability between the calculated wavevectors could be missed, as could a weak one to a uniform strain.", "The Debye temperature is that of a Debye spectrum with the same mean frequency, and can lie far from the usual one, which rests on the sound waves.", "The dispersion's lines are in the reciprocal axes of the conventional cell, and run from Γ up to the wave that doubles the primitive cell. A point with * is interpolated, which is least sure for the lowest branches, and can make a real mode imaginary. At ζ = 0 the longitudinal modes have their shift for that direction.", "The vibrations are calculated without spin–orbit coupling, which can shift them with such heavy atoms.", "The remaining notes are on the crystal's structure and ground state.", "Without spin–orbit coupling, the gap in r²SCAN+rVV10 of a halide of Tl or Pb is typically about 10% too narrow.", "With spin–orbit coupling a gap in r²SCAN+rVV10 is usually too narrow, so it needn't be nearer the real one than the gap without."], "caution": "Some of these results are doubtful; see the notes after them.", "structure": {"cell": {"a": 7.454, "c": 5.845}, "sites": [["Pb", "2d", "1/3", "2/3", 0.0929], ["Cd", "1a", 0, 0, 0], ["Br", "6g", 0.0723, 0.3475, 0.7465]], "relaxed_in": "r²SCAN+rVV10", "starting_structure": "a calculated one, made by putting other elements into a structure from the Materials Project or the Crystallography Open Database and relaxing it with the learned potential PET-OMat"}, "values": {"has_imaginary_modes": false, "highest_frequency_cm-1": 159, "optical_frequencies_at_gamma_cm-1": [37, 38, 56, 56, 67, 67, 74, 79, 79, 80, 80, 98, 103, 103, 110, 110, 114, 114, 130, 133, 136, 141, 142, 142], "highest_longitudinal_frequency_at_gamma_cm-1": 158, "frequencies_at_zone_boundary_cm-1": {"A": [19, 19, 35, 39, 43, 58, 58, 67, 67, 77, 77, 85, 88, 88, 96, 96, 99, 99, 102, 120, 120, 120, 131, 139, 145, 145, 158], "M": [20, 29, 34, 36, 38, 45, 53, 65, 65, 73, 79, 85, 95, 96, 98, 103, 105, 110, 112, 113, 123, 130, 133, 138, 141, 148, 159], "L": [24, 26, 32, 37, 38, 44, 44, 59, 68, 71, 80, 84, 88, 96, 98, 103, 105, 106, 113, 118, 124, 128, 134, 136, 141, 143, 150]}, "dispersion_cm-1": {"(ζ, 0, 0)": {"ζ = 0": [0, 0, 0, 37, 38, 56, 56, 67, 73, 74, 79, 80, 80, 99, 103, 103, 110, 110, 112, 114, 130, 133, 133, 136, 141, 142, 158], "ζ = 1/4*": [11, 20, 29, 36, 41, 48, 52, 65, 67, 73, 79, 84, 88, 100, 102, 104, 105, 108, 113, 115, 126, 131, 135, 137, 140, 146, 159], "ζ = 1/2": [20, 29, 34, 36, 38, 45, 53, 65, 65, 73, 79, 85, 95, 96, 98, 103, 105, 110, 112, 113, 123, 130, 133, 138, 141, 148, 159]}, "(ζ, ζ, 0)": {"ζ = 0": [0, 0, 0, 37, 38, 56, 56, 67, 73, 74, 79, 80, 80, 99, 103, 103, 110, 110, 112, 114, 130, 133, 133, 136, 141, 142, 158], "ζ = 1/3*": [25, 33, 33, 35, 37, 37, 57, 69, 69, 78, 78, 86, 92, 92, 100, 104, 104, 107, 111, 111, 120, 131, 131, 137, 143, 155, 155], "ζ = 1/2": [20, 29, 34, 36, 38, 45, 53, 65, 65, 73, 79, 85, 95, 96, 98, 103, 105, 110, 112, 113, 123, 130, 133, 138, 141, 148, 159]}, "(0, 0, ζ)": {"ζ = 0": [0, 0, 0, 37, 39, 56, 56, 67, 67, 74, 79, 79, 80, 80, 100, 103, 103, 110, 110, 114, 114, 133, 135, 141, 142, 142, 153], "ζ = 1/4*": [14, 14, 20, 40, 42, 57, 57, 67, 67, 79, 79, 79, 82, 82, 100, 100, 101, 104, 104, 119, 119, 126, 134, 140, 144, 144, 156], "ζ = 1/2": [19, 19, 35, 39, 43, 58, 58, 67, 67, 77, 77, 85, 88, 88, 96, 96, 99, 99, 102, 120, 120, 120, 131, 139, 145, 145, 158]}}, "density_of_states": {"bin_width_cm-1": 10, "percent_of_modes": [0, 2, 6, 10, 5, 3, 7, 7, 7, 9, 12, 7, 6, 10, 6, 4]}, "mean_frequency_cm-1": 89, "mean_frequency_by_element_cm-1": {"Pb": 59, "Cd": 89, "Br": 99}, "debye_temperature_of_the_mean_frequency_K": 171, "widest_gap_cm-1": 0, "zero_point_energy_meV_per_atom": 16.6, "vibrational_free_energy_meV_per_atom": {"50 K": 14, "100 K": 5, "200 K": -29, "298 K": -75, "600 K": -260, "1000 K": -566}, "vibrational_entropy_J_per_K_mol_atoms": {"50 K": 11.2, "100 K": 24.0, "200 K": 39.9, "298 K": 49.6, "600 K": 66.9, "1000 K": 79.6}, "isochoric_heat_capacity_J_per_K_mol_atoms": {"50 K": 14.9, "100 K": 21.4, "200 K": 24.0, "298 K": 24.5, "600 K": 24.8, "1000 K": 24.9}, "isochoric_specific_heat_at_298_K_J_per_g_K": 0.219, "mean_on_site_force_constant_N_per_m": {"Pb": 58, "Cd": 67, "Br": 52}, "rms_displacement_along_one_axis_at_298_K_Å": {"Pb": 0.168, "Cd": 0.173, "Br": 0.161}, "rms_displacement_along_one_axis_at_0_K_Å": {"Pb": 0.044, "Cd": 0.05, "Br": 0.052}, "rms_displacement_by_axis_at_298_K_Å": {"Pb": {"c": 0.198, "perpendicular to c": 0.151}, "Cd": {"c": 0.222, "perpendicular to c": 0.142}, "Br": {"c": 0.179, "perpendicular to c": 0.152}}}, "ground_state": {"method": "r²SCAN+rVV10", "program": "dft", "energy_above_hull_meV_per_atom": 28, "magnetic_order": "none"}, "notes_on_the_results": {"notes": ["The zone's boundary is listed only where a wave doubles the cell. The softest mode there has 51% of its kinetic energy on Pb, 36% on Br and 13% on Cd, and moves the atoms mostly perpendicular to c.", "The spectrum has no gap wider than 6 cm⁻¹.", "The displacements are rough, since they rest on long waves that slide layers, chains or molecules past one another.", "The remaining notes are on the crystal's structure and ground state.", "The crystal's relaxation moved far from the starting structure."]}, "run_times": {"this_property": ["r²SCAN+rVV10 single point, 11 runs (9 atoms, 72 k-points): 19 to 34 s each on 4 vCPUs (Intel Xeon), summing to 5.9 min.", "r²SCAN+rVV10 single point, 35 runs (18 atoms, 36 k-points): 14 to 33 s each on 16 vCPUs (Intel Xeon), summing to 12 min.", "r²SCAN DFPT permittivity and Born charges with their ground state (9 atoms, 36 k-points, further k-points of its own for the field's response): 12 s on 16 vCPUs (Intel Xeon).", "phonopy, phonon spectrum and thermal properties from given force constants (9 atoms): 2 s on 4 vCPUs (AMD EPYC).", "phonopy, phonon density of states from given force constants (9 atoms): 1 s on 4 vCPUs (AMD EPYC).", "phonopy, phonon dispersion from given force constants (9 atoms): 1 s on 4 vCPUs (AMD EPYC).", "Together these used 3.8 vCPU-hours."]}}